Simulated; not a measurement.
{"formula": "Y4Rh3Au", "space_group": "P4/mmm", "property": "Mössbauer parameters", "of": {"nucleus": "197Au"}, "method": {"name": "r²SCAN", "program": "dft", "known_error": "Those of linear gold(I) were 11 to 38% too small, and those of square-planar gold(III) up to 1.9 mm/s off, most of all where the measured one is near zero."}, "notes": ["Spin–orbit coupling is left out, which can move the gradients at and beside Au. In our tests it moved some heavy elements' by next to nothing, and Bi's in Bi₂Se₃ by over half.", "The line was fitted to shifts from −1.47 to +2.45 mm/s, so one outside that range may be further off."], "values": {"sites": {"Au": {"isomer_shift_mm_per_s": null, "quadrupole_splitting_mm_per_s": 0.2, "Vzz_1e21_V_per_m2": 1.9, "asymmetry": 0, "Vzz_axis": "along c"}}}, "structure": {"cell": {"a": 3.426, "c": 14.138}, "sites": [["Y", "2g", 0, 0, 0.1212], ["Y", "2g", 0, 0, 0.3628], ["Rh", "1c", 0.5, 0.5, 0], ["Rh", "2h", 0.5, 0.5, 0.244], ["Au", "1d", 0.5, 0.5, 0.5]], "relaxed_in": "r²SCAN", "starting_structure": "a guess, made by putting other elements into another crystal's structure, and relaxing or resizing it with learned potentials"}, "ground_state": {"method": "r²SCAN", "program": "dft", "energy_above_hull_meV_per_atom": 13, "magnetic_order": "none"}, "notes_on_the_results": {"notes": ["The parameters are for atoms at rest. Velocities are for the γ ray of 77.3 keV. The splitting has the sign of eQVzz, for the ground level's tabulated quadrupole moment Q of +547 mb (Stone, IAEA, INDC(NDS)-0833, 2021).", "At Au the isomer shift comes out as +6.28 mm/s.", "By Löwdin's projections in the DFT code, Au's d orbitals hold 9.62 electrons, and dxy + dx²−y² − (dxz + dyz)/2 − dz² is 0.00, with z along the axis of Vzz. These counts move charge from anions to cations, so they compare only between sites with like neighbours, and to about 0.03 electron. A positive imbalance makes Vzz more positive, but uneven p orbitals, which aren't counted, often outweigh it.", "The isomer shift is against a source in Pt, from the density at the nucleus by a straight line that is fitted to the measured shifts of 12 sites. It misses those by nearly a fifth of their range, so the shift isn't given as a value."]}, "run_times": {"this_property": ["r²SCAN single point with electric field gradients (8 atoms, 2,312 k-points): 56 s on 4 vCPUs (Intel Xeon).", "r²SCAN single point with electric field gradients on a coarser k-mesh as a check (8 atoms, 1,176 k-points): 87 s on 4 vCPUs (Intel Xeon).", "r²SCAN single point (8 atoms, 588 k-points): 21 s on 4 vCPUs (AMD EPYC).", "Together these used 11 vCPU-minutes."]}}